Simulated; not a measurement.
{"material": "amorphous SiO₂/largely crystalline HfO₂ with an oxide layer of 75% Tl and 25% Ti", "family": "dipole layers between amorphous silica and largely crystalline hafnia", "design": {"dopant": "Tl", "codopant": "Ti", "share": 25}, "added_cations_1e14_per_cm2": {"Ti": 1.81, "Tl": 5.44}, "method": "Learned potentials made this structure. NEP89 quenched the two films, and PET-MAD relaxed them, and then, with every mass set to 25 u, melted the middle of the stack at 5000 K, held it at 3200 K for 4.5 ps, cooled it to 1400 K in 9 ps and then to 100 K, and relaxed it. r²SCAN at 500 eV (PAW, Γ point, dipole correction) then relaxed it for up to 12 steps, towards 0.12 eV/Å. Atoms tagged 0 stayed where the potentials put them, and those tagged 2 moved as one body. The undoped stacks' and crystalline oxides' values were calculated beforehand in the DFT code, with the same PAW files. A threshold shift is the vacuum step of a blank, which is the same stack with a layer of HfO₂, less this stack's.", "check_against_measurements": "This method missed its check: for six elements, differences between mean shifts were 0.32 V off, where 0.25 was allowed and predicting no change gives 0.44. That supports a large change's direction, and not its size. The other quantities are unchecked. Measured with Ti alone, in other stacks: about +0.25 V for 1 nm of its oxide (Maeng et al., Applied Physics Letters 96, 082905, 2010). No measured shift was compared for Tl.", "limits": "There is no silicon channel, gate metal or fixed charge, and the layer was put at the interface by hand. The potentials have no explicit long-range electrostatics. PET-MAD's energies favour large dipoles more than r²SCAN's do, so it probably exaggerates differences between layers. The slab's free faces can set its gap. The melt's height is fixed by an assumed volume for each oxide, which the added thickness mostly repeats.", "note": "This is one small glass. Its step scatters from glass to glass by 0.6 to 1.2 V, depending on the layer, so only the mean of many is a prediction. A state's shares are as the DFT code divides it among the atoms, and another division would give other shares.", "zero_of_the_shifts": "The blank only adds HfO₂ to HfO₂, which should shift nothing, yet its vacuum step lies 0.26 ± 0.05 V from that of the stack with no layer, for an unknown cause. So the zero of these shifts is unsure by about that much, and those from the blank were mostly more negative than the measured ones.", "threshold_shift_of_all_cells_V": {"mean": -0.962, "standard_error": 0.072, "cells": 125, "mean_from_the_stack_with_no_layer": -0.69}, "r2SCAN": {"vacuum_step_hafnia_less_silica_eV": -0.551, "slab_gap_eV": 3.319, "highest_filled_state_shares": {"Si": 0.02, "O": 0.6, "Hf": 0.02, "Ti": 0.0, "Tl": 0.36}, "lowest_empty_state_shares": {"Si": 0.01, "O": 0.27, "Hf": 0.11, "Ti": 0.48, "Tl": 0.14}, "threshold_shift_V": -1.541, "largest_force_left_eV_per_angstrom": 0.061, "dopants": {"Ti": {"effective_coordination_number": 4.7, "oxygen_bond_angstrom": 1.899, "share_of_its_oxygens_on_Si": 0.09, "share_of_its_oxygens_on_Hf": 1.0}, "Tl": {"effective_coordination_number": 3.18, "oxygen_bond_angstrom": 2.615, "share_of_its_oxygens_on_Si": 0.47, "share_of_its_oxygens_on_Hf": 0.58}}, "Si_O_Si_bridges": 45, "oxygens_on_one_Si": 6, "O_O_bonds": 0}, "structure_from_the_learned_potentials": {"cell_angstrom": [10.5, 10.5, 29.0], "elements": "Si O Si Si Si O O O O Si O O Si O O O O O Si O O Si O O Si Si O Si O Si O O O O Si O O Si O Si O O O Si Si O Si Si Si O Si O O O Si O O O O O O O O Si O O O O O Si O O O Hf Hf Hf Hf Hf Hf O Hf O Hf O O O O O Hf Hf O O O O Hf O O O Hf O O O O O Hf O O O O Hf Hf Hf Hf O O O O O O O O Hf O Hf O O O Hf O O O O Hf O O O O Hf O Hf O O Hf O O O Ti O Tl Tl O Tl O Ti O Tl O Tl Tl", "tags": "111101100011101111100011001001100010010001111001001111000110010000110111121221211111212122211222211112121211212212112211112112211122112222221222111111111111111", "positions_angstrom": [[6.372, 9.322, 11.188], [7.846, 9.839, 11.726], [4.171, 8.332, 13.077], [2.285, 7.261, 9.392], [8.864, 7.868, 6.334], [10.374, 2.026, 12.039], [1.426, 6.04, 10.008], [5.533, 2.681, 6.672], [7.373, 4.471, 6.032], [2.384, 2.802, 8.887], [0.198, 9.645, 11.703], [9.159, 3.549, 10.119], [4.306, 5.358, 11.78], [10.433, 10.126, 8.562], [5.379, 10.281, 10.352], [8.916, 0.695, 9.938], [9.226, 8.363, 10.116], [3.303, 1.653, 9.642], [8.026, 7.527, 9.414], [9.747, 3.645, 5.383], [7.304, 3.575, 8.476], [9.928, 2.061, 5.763], [4.274, 6.864, 12.361], [2.341, 8.468, 10.466], [4.35, 5.27, 8.792], [6.373, 3.944, 7.182], [2.702, 9.083, 12.82], [0.784, 9.171, 7.55], [3.167, 4.187, 8.672], [1.346, 5.684, 11.588], [0.173, 4.628, 11.838], [6.188, 0.344, 5.653], [8.029, 0.079, 7.498], [1.421, 7.861, 8.236], [10.459, 3.208, 11.005], [2.064, 2.247, 7.424], [4.922, 0.519, 8.005], [5.872, 2.821, 12.178], [10.311, 8.581, 6.413], [8.949, 4.845, 6.164], [3.718, 6.763, 8.871], [1.026, 7.107, 12.329], [5.511, 9.037, 12.517], [8.533, 4.494, 9.02], [4.849, 1.108, 9.621], [1.906, 10.106, 6.867], [2.13, 1.106, 6.291], [9.256, 9.834, 10.86], [5.07, 1.144, 6.505], [5.334, 5.141, 7.523], [4.413, 2.171, 14.838], [4.073, 0.628, 15.241], [5.535, 2.265, 10.627], [8.102, 5.92, 9.696], [7.746, 10.481, 5.892], [3.649, 1.097, 5.707], [9.071, 6.394, 5.659], [4.964, 5.196, 10.286], [5.245, 4.324, 12.551], [9.815, 1.931, 7.392], [0.899, 1.515, 5.292], [5.084, 1.949, 13.319], [9.45, 4.824, 7.721], [9.256, 0.728, 8.331], [8.181, 7.773, 7.819], [7.981, 8.925, 5.453], [2.744, 4.914, 11.904], [7.436, 3.012, 12.43], [8.751, 1.072, 5.175], [1.484, 8.606, 11.838], [6.68, 8.062, 10.169], [1.142, 3.006, 9.882], [1.772, 9.067, 19.773], [7.116, 9.037, 23.395], [0.816, 2.146, 18.958], [8.866, 6.453, 22.297], [5.364, 1.201, 22.294], [3.61, 4.796, 19.622], [5.364, 6.45, 22.298], [1.425, 2.461, 17.156], [7.012, 4.914, 19.652], [6.832, 0.777, 18.199], [4.039, 9.64, 16.537], [10.454, 7.849, 18.562], [1.863, 10.332, 23.765], [5.292, 3.694, 20.046], [0.119, 5.044, 21.817], [2.042, 6.308, 20.063], [0.115, 9.04, 23.396], [1.864, 6.451, 22.301], [0.112, 10.293, 21.812], [1.871, 3.794, 19.745], [2.034, 1.092, 20.191], [3.613, 10.288, 21.81], [0.115, 3.787, 23.398], [7.116, 2.314, 22.006], [1.862, 2.638, 23.822], [5.388, 6.255, 20.116], [5.494, 4.681, 16.862], [4.016, 3.673, 17.884], [8.815, 5.901, 20.104], [8.866, 7.888, 23.823], [6.843, 3.578, 18.086], [5.364, 10.33, 23.767], [3.592, 10.133, 19.772], [0.116, 7.57, 22.006], [3.011, 3.009, 14.82], [3.796, 8.537, 18.504], [8.863, 10.33, 23.771], [5.381, 2.157, 18.526], [8.866, 1.202, 22.296], [3.615, 9.037, 23.395], [5.782, 7.8, 18.654], [1.865, 7.891, 23.825], [5.298, 1.074, 20.217], [3.939, 0.626, 17.986], [7.117, 10.287, 21.811], [3.614, 7.563, 22.009], [10.46, 4.1, 15.139], [5.488, 9.158, 20.104], [1.016, 5.524, 17.665], [1.641, 4.096, 15.981], [0.114, 2.321, 22.003], [10.284, 9.54, 19.66], [5.756, 8.745, 16.846], [7.116, 7.564, 22.007], [8.862, 5.079, 23.768], [1.918, 7.521, 18.345], [8.816, 0.513, 20.223], [2.403, 5.814, 15.115], [5.365, 2.638, 23.82], [3.611, 5.036, 21.814], [0.179, 5.159, 19.578], [3.966, 6.165, 17.637], [7.112, 5.038, 21.812], [3.614, 2.314, 22.007], [5.363, 5.079, 23.77], [3.613, 3.786, 23.398], [8.866, 2.638, 23.824], [1.862, 1.203, 22.292], [2.454, 8.297, 16.473], [5.365, 7.889, 23.821], [7.115, 3.785, 23.396], [1.865, 5.08, 23.777], [9.819, 3.459, 19.173], [6.728, 6.052, 17.956], [3.696, 6.754, 15.739], [0.106, 0.309, 18.241], [7.98, 9.876, 16.544], [7.933, 5.349, 12.766], [4.249, 8.282, 14.674], [8.948, 2.011, 14.003], [7.709, 8.801, 18.992], [7.072, 10.33, 19.78], [5.492, 2.846, 15.867], [9.402, 6.086, 16.197], [5.193, 5.788, 15.284], [0.912, 0.445, 15.854], [2.278, 1.507, 12.517]]}, "structure_after_r2SCAN": {"cell_angstrom": [10.5, 10.5, 29.0], "elements": "Si O Si Si Si O O O O Si O O Si O O O O O Si O O Si O O Si Si O Si O Si O O O O Si O O Si O Si O O O Si Si O Si Si Si O Si O O O Si O O O O O O O O Si O O O O O Si O O O Hf Hf Hf Hf Hf Hf O Hf O Hf O O O O O Hf Hf O O O O Hf O O O Hf O O O O O Hf O O O O Hf Hf Hf Hf O O O O O O O O Hf O Hf O O O Hf O O O O Hf O O O O Hf O Hf O O Hf O O O Ti O Tl Tl O Tl O Ti O Tl O Tl Tl", "tags": "111101100011101111100011001001100010010001111001001111000110010000110111121221211111212122211222211112121211212212112211112112211122112222221222111111111111111", "positions_angstrom": [[6.351, 9.24, 11.152], [7.824, 9.762, 11.704], [4.247, 8.032, 13.048], [2.275, 7.246, 9.398], [8.864, 7.868, 6.334], [10.42, 1.928, 12.004], [1.407, 6.017, 9.983], [5.533, 2.681, 6.672], [7.373, 4.471, 6.032], [2.384, 2.802, 8.887], [0.204, 9.522, 11.768], [9.165, 3.456, 10.073], [4.281, 5.092, 11.716], [10.433, 10.126, 8.562], [5.308, 10.187, 10.354], [8.92, 0.638, 9.948], [9.256, 8.322, 10.109], [3.348, 1.679, 9.644], [8.055, 7.488, 9.408], [9.747, 3.645, 5.383], [7.304, 3.575, 8.476], [9.928, 2.061, 5.763], [4.295, 6.604, 12.27], [2.337, 8.416, 10.514], [4.35, 5.27, 8.792], [6.373, 3.944, 7.182], [2.772, 8.816, 12.927], [0.784, 9.171, 7.55], [3.167, 4.187, 8.672], [1.325, 5.576, 11.542], [0.13, 4.56, 11.81], [6.188, 0.344, 5.653], [8.029, 0.079, 7.498], [1.421, 7.861, 8.236], [10.443, 3.134, 10.997], [2.064, 2.247, 7.424], [4.922, 0.519, 8.005], [5.969, 2.576, 12.123], [10.311, 8.581, 6.413], [8.949, 4.845, 6.164], [3.718, 6.763, 8.871], [1.054, 6.972, 12.351], [5.511, 8.828, 12.455], [8.547, 4.466, 9.029], [4.862, 1.045, 9.609], [1.906, 10.106, 6.867], [2.13, 1.106, 6.291], [9.264, 9.774, 10.882], [5.07, 1.144, 6.505], [5.334, 5.141, 7.523], [4.788, 1.484, 14.712], [4.574, -0.075, 15.144], [5.69, 2.141, 10.53], [8.138, 5.891, 9.702], [7.746, 10.481, 5.892], [3.649, 1.097, 5.707], [9.071, 6.394, 5.659], [5.002, 5.071, 10.25], [5.108, 3.964, 12.484], [9.815, 1.931, 7.392], [0.899, 1.515, 5.292], [5.286, 1.47, 13.12], [9.45, 4.824, 7.721], [9.256, 0.728, 8.331], [8.181, 7.773, 7.819], [7.981, 8.925, 5.453], [2.698, 4.73, 11.791], [7.475, 2.928, 12.492], [8.751, 1.072, 5.175], [1.508, 8.484, 11.91], [6.687, 8.027, 10.098], [1.135, 2.972, 9.866], [2.429, 8.154, 19.725], [7.744, 8.104, 23.312], [1.387, 1.275, 18.883], [9.494, 5.52, 22.213], [5.991, 0.268, 22.21], [4.2, 3.885, 19.606], [5.992, 5.517, 22.214], [1.874, 1.704, 17.066], [7.591, 4.065, 19.53], [7.456, -0.027, 18.121], [4.553, 8.894, 16.439], [11.059, 6.959, 18.557], [2.491, 9.399, 23.681], [5.936, 2.803, 20.007], [0.747, 4.111, 21.733], [2.676, 5.395, 19.989], [0.743, 8.106, 23.312], [2.492, 5.518, 22.217], [0.739, 9.36, 21.728], [2.466, 2.886, 19.67], [2.622, 0.178, 20.102], [4.24, 9.355, 21.726], [0.743, 2.854, 23.314], [7.744, 1.381, 21.922], [2.49, 1.704, 23.738], [5.988, 5.383, 19.98], [5.991, 3.909, 16.734], [4.623, 2.862, 17.853], [9.404, 5.012, 20.012], [9.494, 6.955, 23.739], [7.369, 2.775, 17.927], [5.992, 9.396, 23.683], [4.217, 9.269, 19.687], [0.744, 6.637, 21.922], [3.364, 2.274, 14.794], [4.411, 7.71, 18.386], [9.49, 9.397, 23.687], [5.985, 1.327, 18.476], [9.494, 0.269, 22.212], [4.243, 8.104, 23.311], [6.385, 6.989, 18.485], [2.492, 6.958, 23.741], [5.93, 0.183, 20.136], [4.534, -0.166, 17.925], [7.744, 9.354, 21.727], [4.242, 6.63, 21.925], [10.844, 3.446, 15.135], [6.116, 8.278, 19.994], [1.569, 4.707, 17.608], [2.026, 3.395, 15.954], [0.742, 1.388, 21.919], [10.97, 8.678, 19.594], [6.277, 7.99, 16.683], [7.744, 6.631, 21.923], [9.49, 4.146, 23.684], [2.548, 6.657, 18.283], [9.449, -0.408, 20.122], [2.878, 5.054, 14.994], [5.993, 1.704, 23.736], [4.239, 4.103, 21.731], [0.769, 4.277, 19.526], [4.431, 5.354, 17.432], [7.74, 4.105, 21.728], [4.242, 1.381, 21.923], [5.99, 4.146, 23.686], [4.241, 2.853, 23.314], [9.494, 1.705, 23.74], [2.49, 0.27, 22.208], [2.945, 7.537, 16.447], [5.993, 6.956, 23.737], [7.743, 2.852, 23.312], [2.492, 4.147, 23.693], [10.4, 2.584, 19.124], [7.29, 5.234, 17.803], [4.165, 6.02, 15.586], [0.784, -0.586, 18.135], [8.483, 9.142, 16.381], [7.613, 5.252, 13.098], [4.555, 7.691, 14.58], [9.11, 1.767, 14.065], [8.257, 7.955, 18.757], [7.685, 9.45, 19.672], [5.941, 2.189, 15.627], [9.93, 5.607, 16.252], [5.724, 5.12, 15.164], [1.294, -0.242, 15.697], [2.346, 1.392, 12.452]]}, "run_times": ["melt and quench of 2 cells with the learned potential PET-MAD, 64 runs (159 atoms): 1,997 to 5,311 s each on 4 vCPUs (AMD EPYC, Intel Xeon).", "r²SCAN relaxation, 125 runs (159 atoms): 112 to 1,273 s each on 16 vCPUs (AMD EPYC, Intel Xeon).", "HSE06 single point, 4 runs (159 atoms): 459 to 720 s each on 16 vCPUs (AMD EPYC)."]}